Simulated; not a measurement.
{"title": "Br₂ breaking its Br–Br bond, on bare rutile TiO₂(110)", "sort": "an etchant's dissociation", "process": "chemical etching, by neutral molecules or atoms in a vacuum, with no ions, light or solvent", "equation": "the surface + Br₂(g) → Br (on 1 O) + Br (on 1 Ti)", "notation": "A star marks an atom that is bound to the rest of the solid, a dot a dangling bond, and (g) one molecule or atom in the gas.", "surface": "bare rutile TiO₂(110).", "molecules": ["Br₂, bromine"], "series": [{"series": "A molecule breaks one of its bonds on a bare surface (the surface: bare rutile TiO₂(110))", "what_changes": "the etchant", "here": "Br₂"}, {"series": "A molecule breaks one of its bonds on a bare surface (the etchant: Br₂)", "what_changes": "the surface and its site", "here": "bare rutile TiO₂(110)"}], "method": {"slab": "The slab was cut from the bulk crystal, with 3 trilayers, of which the lowest is held. Its back has split water, which stands in for the crystal below. For this record DFT relaxed all but the 54 held atoms of the slab's 126 (Ti₃₆H₁₂O₇₈), in a periodic cell of 10.97 by 10.97 Å at 72° (1.15 nm²) that is 25 Å high.", "dft": "Plane-wave PAW DFT, with a cutoff of 540 eV (around which the plane waves fade out), a 2×2 mesh of k-points shifted from Γ by 0.5 and 0.5 of a step, Gaussian smearing of 0.01 eV and a dipole correction. Each gas is one molecule in a box, at the same cutoff. Structures were converged on r²SCAN+rVV10's own forces, to 0.03 eV/Å unless a doubt says otherwise, by our optimiser, in which a learned potential only chooses the next point. Each energy is then a single point with a search for lower electronic states, magnetic ones included. The values in HSE06-D3(BJ), rev-vdW-DF2, RPBE and ωB97M-V are such single points on r²SCAN+rVV10's structures, and not those methods' own minima or saddles. RPBE has no dispersion term, so can put a state that dispersion binds, as it does a large adsorbed molecule, far too high.", "search": "Paths were searched with the potential PET-MAD (PET-MAD-S 1.6, learned from r²SCAN without spin), with D3(BJ) added. From 1 choice of reacting atoms it relaxed 112 poses with the bonds half made, tried to climb from 17 of them to saddles, and drove the bonds from 10 other starts, and found 19 paths, repeats included. 2 of the lowest paths were then tried in DFT. Each saddle has a negative curvature in DFT, and was followed down on both sides. A lower path, or another reaction altogether, may exist. Any barrier between the gas and the path's start wasn't searched for in DFT. Beside those counts, a second search from 40 new starts, with another learned potential, offered DFT one further path. The lowest product was sought from poses of the whole gas, and then by 425 relaxations in another learned potential, with the fragments set down at random sites or as in like cases' products. DFT relaxed 2 of the forms that those searches gave. The times that are listed leave out those searches' runs on the potentials. ", "zero_point_terms": "They are harmonic, from the vibrations of 11 atoms at and around the reacting bonds, with all the others held.", "warnings": "The optimiser's points go through the program's interface for dynamics, which can warn of a trajectory's energy whenever the search jumps to an unrelated structure. A real change of electronic state at a given structure shows against its single point, and is then listed as a doubt."}, "known_errors": ["This sort of step hasn't been checked against measurements. Where 17 saddles from the same search were set against experiments, mostly for small molecules on silicon and metals, r²SCAN+rVV10's energy from the gas was off by 0.38 eV on average (70% of their mean size), and too low in 16.", "In a random 44 steps with a whole barrier, a harder search from another seed moved that by a mean 0.04 eV (3%), and lowered no highest saddle by over 0.05 eV, but in two it found only a barrier 0.3 or 0.5 eV (5 or 48%) higher. Of eight with a partial or stray path, it lowered one by 1.05 eV (75% of those barriers' mean). Of 11 with no barrier, it gave a saddle in one. ", "Energies are electronic ones, extrapolated to no smearing, with no zero-point, thermal or entropy terms and no spin–orbit coupling. They hold for this slab and coverage, and the slab's size wasn't varied for this case.", "The usual search tries only some starts, at nearby pairs of sites, so for a dissociation it can miss a much easier route, such as an attack from another side or by a farther atom."], "doubts": ["Some of these results are doubtful; see the notes after them."], "reacting_bonds": {"mechanism_searched": "One Br–Br bond parts. The halves were drawn towards open atoms of the surface, but are free to end anywhere, or to part further.", "site_and_mechanism": "with Br drawn to Ti and Br to O", "bonds_to_break": ["Br127–Br128"], "pairs_that_the_search_drew_together": ["Ti97–Br127", "O122–Br128"]}, "outcome": "One saddle was found on the path. At the saddle O122–Br128 is 2.02 Å and the angle O122–Br128–Br127 is 142°, so O122 attacks from behind the bond. ", "values": [{"quantity": "barrier", "definition": "The energy of the saddle less that of the path's start.", "eV": {"r²SCAN+rVV10": 0.79, "HSE06-D3(BJ)": 0.95, "rev-vdW-DF2": 0.74, "RPBE": 1.02, "ωB97M-V": 1.2}, "agreement": "The slab's 4 methods with dispersion span 0.46 eV, or 58% of r²SCAN+rVV10's value.", "zero_point_term_to_add_eV": {"r²SCAN+rVV10": -0.03}}, {"quantity": "saddle's energy from the gas", "definition": "The energy of the saddle less that of the reactants apart. It's negative where the saddle lies below the gas's level.", "eV": {"r²SCAN+rVV10": 0.1, "HSE06-D3(BJ)": 0.15, "rev-vdW-DF2": 0.18, "RPBE": 1.28, "ωB97M-V": 0.5}, "agreement": "The slab's 4 methods with dispersion agree on the sign, and span 0.40 eV. RPBE, without dispersion, has the same sign as r²SCAN+rVV10.", "zero_point_term_to_add_eV": {"r²SCAN+rVV10": -0.01}}, {"quantity": "reverse barrier", "definition": "The energy of the saddle less that of the path's end.", "eV": {"r²SCAN+rVV10": 0.49, "HSE06-D3(BJ)": 0.64, "rev-vdW-DF2": 0.39, "RPBE": 0.59, "ωB97M-V": 0.88}, "agreement": "The slab's 4 methods with dispersion span 0.49 eV, or 100% of r²SCAN+rVV10's value.", "zero_point_term_to_add_eV": {"r²SCAN+rVV10": -0.02}}, {"quantity": "largest rise", "definition": "Each method's own largest rise from one state to a later one, between the reactants and the products, among the states that it calculated. In r²SCAN+rVV10 it's from the path's start to the saddle.", "eV": {"r²SCAN+rVV10": 0.79, "HSE06-D3(BJ)": 0.95, "rev-vdW-DF2": 0.74, "RPBE": 1.28, "ωB97M-V": 1.2}, "agreement": "The slab's 4 methods with dispersion span 0.46 eV, or 58% of r²SCAN+rVV10's value.", "zero_point_term_to_add_eV": {"r²SCAN+rVV10": -0.03}}, {"quantity": "adsorption energy", "definition": "The energy of the path's start less that of the reactants apart. It's negative where the gas binds, before it reacts. Only places near the reacting sites were searched.", "eV": {"r²SCAN+rVV10": -0.69, "HSE06-D3(BJ)": -0.8, "rev-vdW-DF2": -0.56, "RPBE": 0.26, "ωB97M-V": -0.7}, "agreement": "The slab's 4 methods with dispersion agree on the sign, and span 0.24 eV, or 35% of r²SCAN+rVV10's value. RPBE, without dispersion, has the opposite sign to r²SCAN+rVV10.", "zero_point_term_to_add_eV": {"r²SCAN+rVV10": 0.02}}, {"quantity": "reaction energy", "definition": "The energy of the path's end less that of the reactants apart. It's negative where the step releases energy. The product is the minimum in which this path ends, and may not be the lowest.", "eV": {"r²SCAN+rVV10": -0.39, "HSE06-D3(BJ)": -0.49, "rev-vdW-DF2": -0.21, "RPBE": 0.69, "ωB97M-V": -0.38}, "agreement": "The slab's 4 methods with dispersion agree on the sign, and span 0.28 eV, or 72% of r²SCAN+rVV10's value. RPBE, without dispersion, has the opposite sign to r²SCAN+rVV10.", "zero_point_term_to_add_eV": {"r²SCAN+rVV10": 0.01}}], "rate_constants": {"about": "log₁₀ of rates in s⁻¹ over one saddle at one site, by harmonic transition-state theory. Each takes its method's energies, and r²SCAN+rVV10's quantum vibrations of the atoms that the zero-point terms cover, with those under 50 cm⁻¹ raised to that. The spread is that of the methods with dispersion. It isn't the whole error, since tunnelling, other paths, anharmonic motion and the other atoms' entropy are left out. None is given where a barrier is too low for the theory, or from a molecule that the method binds by under 3kT. They haven't been checked against measurements, and aren't rates of growth or etching.", "tables": [{"of": "From the gas over the saddle. It's for a free site and an ideal gas at 1 Torr, and holds while adsorbed molecules mostly desorb again. None is given where they would mostly fill the site.", "rates": [{"celsius": 25, "log10_per_second": {"r²SCAN+rVV10": null, "HSE06-D3(BJ)": null, "rev-vdW-DF2": -1.8, "RPBE": -20.4, "ωB97M-V": null}}, {"celsius": 250, "log10_per_second": {"r²SCAN+rVV10": 0.5, "HSE06-D3(BJ)": 0.0, "rev-vdW-DF2": -0.3, "RPBE": -10.9, "ωB97M-V": -3.3}, "spread_in_decades": 3.8}, {"celsius": 600, "log10_per_second": {"r²SCAN+rVV10": 1.1, "HSE06-D3(BJ)": 0.9, "rev-vdW-DF2": 0.7, "RPBE": -5.7, "ωB97M-V": -1.1}, "spread_in_decades": 2.2}]}, {"of": "From the path's start over the saddle. The molecule can desorb instead, so this doesn't rank gases by how readily they react.", "rates": [{"celsius": 25, "log10_per_second": {"r²SCAN+rVV10": -0.9, "HSE06-D3(BJ)": -3.6, "rev-vdW-DF2": -0.1, "RPBE": null, "ωB97M-V": -7.8}, "spread_in_decades": 7.7}, {"celsius": 250, "log10_per_second": {"r²SCAN+rVV10": 4.7, "HSE06-D3(BJ)": 3.2, "rev-vdW-DF2": 5.2, "RPBE": null, "ωB97M-V": 0.8}, "spread_in_decades": 4.4}, {"celsius": 600, "log10_per_second": {"r²SCAN+rVV10": 7.7, "HSE06-D3(BJ)": 6.8, "rev-vdW-DF2": 8.0, "RPBE": null, "ωB97M-V": 5.4}, "spread_in_decades": 2.6}]}, {"of": "Backwards from the path's end over the saddle.", "rates": [{"celsius": 25, "log10_per_second": {"r²SCAN+rVV10": 4.1, "HSE06-D3(BJ)": 1.6, "rev-vdW-DF2": 5.8, "RPBE": 2.4, "ωB97M-V": -2.4}, "spread_in_decades": 8.2}, {"celsius": 250, "log10_per_second": {"r²SCAN+rVV10": 7.6, "HSE06-D3(BJ)": 6.2, "rev-vdW-DF2": 8.6, "RPBE": 6.6, "ωB97M-V": 3.9}, "spread_in_decades": 4.7}, {"celsius": 600, "log10_per_second": {"r²SCAN+rVV10": 9.5, "HSE06-D3(BJ)": 8.6, "rev-vdW-DF2": 10.0, "RPBE": 8.9, "ωB97M-V": 7.2}, "spread_in_decades": 2.8}]}]}, "notes": ["A separate search over sites and conformers found no product of this equation alone that lies more than 0.05 eV below this path's."], "states": {"about": "All of these are r²SCAN+rVV10's, unless a key names another method. An atom's number is its place in the cell, and a bonded neighbour is any atom within about 1.3 times the sum of the covalent radii, which at a saddle can be a mere contact. Energies count from the surface before the step, with any arriving gas far away. An imaginary wavenumber is from DFT's curvature along a direction that the optimiser's model gave, so its size is a lower limit. A slab's gap and edges are those of the whole thin slab at its k-points, surface states and underside included, so they aren't the material's own. Those points omit Γ, so they can overstate even the slab's gap, and serve only to compare states. Where a molecule has no bound empty level, its LUMO is a state of its box. The dipole is the whole cell's, and is positive where its positive end is on top.", "in_order": [{"state": "the surface before the step", "is": "a minimum", "bonded_neighbours_Å": {"Ti97": "O85 1.80, O114 1.94, O109 1.94, O118 1.94, O117 1.94", "O122": "Ti103 1.82, Ti104 1.82"}, "bader_charges_e": {"Ti97": 2.33, "O122": -1.04}, "gap_eV": {"r²SCAN+rVV10": 2.38, "HSE06-D3(BJ)": 3.51}, "band_edges_from_the_vacuum_eV": {"r²SCAN+rVV10": {"highest_filled": -7.6, "lowest_empty": -5.22}, "HSE06-D3(BJ)": {"highest_filled": -8.34, "lowest_empty": -4.82}}, "dipole_e_Å": -0.52}, {"state": "the arriving gas", "is": "a molecule of Br₂", "lengths_Å": {"Br127–Br128": 2.29}, "bonded_neighbours_Å": {"Br127": "Br128 2.29", "Br128": "Br127 2.29"}, "bader_charges_e": {"Br127": 0.0, "Br128": 0.0}, "homo_lumo_gap_eV": {"r²SCAN+rVV10": 2.65, "HSE06-D3(BJ)": 3.71}}, {"state": "the path's start", "is": "a minimum", "energy_eV": -0.69, "lengths_Å": {"Br127–Br128": 2.29, "Ti97–Br127": 3.06, "O122–Br128": 3.61}, "bonded_neighbours_Å": {"Ti97": "O85 1.81, O109 1.93, O118 1.93, O117 1.95, O114 1.95, Br127 3.06", "O122": "Ti104 1.82, Ti103 1.82", "Br127": "Br128 2.29, Ti97 3.06", "Br128": "Br127 2.29, Ti98 3.05"}, "bader_charges_e": {"Ti97": 2.32, "O122": -1.05, "Br127": 0.04, "Br128": 0.04, "sum over the atoms from the gas": 0.09}, "gap_eV": {"r²SCAN+rVV10": 1.81, "HSE06-D3(BJ)": 3.06}, "dipole_e_Å": -0.2, "other_bonds_since_the_reactants": "Ti98–Br128 formed"}, {"state": "the saddle", "is": "a saddle", "energy_eV": 0.1, "lengths_Å": {"Br127–Br128": 2.72, "Ti97–Br127": 2.69, "O122–Br128": 2.02}, "imaginary_wavenumber_per_cm": 135, "bonded_neighbours_Å": {"Ti97": "O109 1.92, O118 1.94, O117 1.95, O114 1.96, O85 1.98, Br127 2.69", "O122": "Ti104 1.94, Ti103 2.03, Br128 2.02", "Br127": "Ti97 2.69, Br128 2.72", "Br128": "O122 2.02, Br127 2.72, Ti103 3.04"}, "bader_charges_e": {"Ti97": 2.32, "O122": -1.0, "Br127": -0.38, "Br128": 0.21, "sum over the atoms from the gas": -0.17}, "gap_eV": {"r²SCAN+rVV10": 1.65, "HSE06-D3(BJ)": 2.52}, "dipole_e_Å": -0.63, "other_bonds_since_the_reactants": "Ti103–Br128 formed"}, {"state": "the path's end", "is": "a minimum", "energy_eV": -0.39, "lengths_Å": {"Br127–Br128": 3.8, "Ti97–Br127": 2.37, "O122–Br128": 1.81}, "bonded_neighbours_Å": {"Ti97": "O117 1.94, O118 1.95, O114 1.97, O109 1.98, O85 2.27, Br127 2.37", "O122": "Br128 1.81, Ti104 2.04, Ti103 2.06", "Br127": "Ti97 2.37", "Br128": "O122 1.81"}, "bader_charges_e": {"Ti97": 2.27, "O122": -1.0, "Br127": -0.47, "Br128": 0.36, "sum over the atoms from the gas": -0.11}, "gap_eV": {"r²SCAN+rVV10": 2.1, "HSE06-D3(BJ)": 3.07}, "dipole_e_Å": -0.54, "other_bonds_since_the_reactants": "O85–Ti97 parted"}]}, "structures": {"about": "Positions in Å of the reacting groups and the atoms that hold them, with the vacuum along +z. The minima and saddles are r²SCAN+rVV10's. The slab is periodic in its plane, so two bonded atoms may be printed a cell apart.", "the path's start": "O85 3.32 10.45 12.85; Ti97 3.33 10.45 14.67; Ti98 5.71 12.19 14.67; Ti103 2.60 13.94 15.00; Ti104 4.98 15.68 15.01; O109 3.79 12.31 14.90; O114 1.41 10.55 14.96; O117 2.85 8.58 14.96; O118 5.25 10.33 14.90; O122 3.80 14.79 16.08; Br127 3.61 10.63 17.71; Br128 5.44 12.01 17.70", "the saddle": "O85 3.33 10.41 12.86; Ti97 3.34 10.44 14.85; Ti98 5.67 12.24 14.63; Ti103 2.50 13.91 14.89; Ti104 5.04 15.74 14.96; O109 3.73 12.31 14.70; O114 1.38 10.56 14.92; O117 2.83 8.57 14.93; O118 5.28 10.37 14.87; O122 3.83 14.79 16.14; Br127 3.62 10.54 17.52; Br128 4.19 13.19 17.31", "the path's end": "O85 3.33 10.45 12.85; Ti97 3.34 10.43 15.12; Ti98 5.69 12.20 14.63; Ti103 2.50 13.85 14.86; Ti104 5.10 15.76 14.86; O109 3.80 12.34 14.92; O114 1.39 10.55 14.91; O117 2.85 8.56 14.89; O118 5.27 10.35 14.91; O122 3.80 14.82 16.13; Br127 3.31 10.39 17.49; Br128 4.41 14.01 17.63"}, "notes_on_the_results": {"doubts": ["Binding on this face swings with the number of layers. On the bare slab, split water is bound about 0.1 eV (8%) more strongly than the mean for six and seven layers, and NH₃ within 2% of it. The slab's highest filled level lies in its lower half, about 0.3 eV inside the upper half's gap."]}, "run_times": ["search for the step's paths with the learned potential PET-MAD and D3(BJ) (128 atoms): 2,574 s on 16 vCPUs (AMD EPYC).", "starts for a second search with the learned potential PET-MAD and D3(BJ) (128 atoms): 372 s on 8 vCPUs (AMD EPYC).", "searches for saddles and their ends with a learned potential, and not DFT (128 atoms): 77 s on one shared H100.", "single points on a second search's paths with the learned potential PET-MAD and D3(BJ) (128 atoms): 118 s on 4 vCPUs (AMD EPYC).", "r²SCAN+rVV10 relaxation, with the learned potential PET-MAD choosing the steps, 5 runs (126 to 128 atoms): 69 to 192 s each on 16 vCPUs (AMD EPYC, AMD EPYC 9755, Intel Xeon, Intel Xeon 6975P-C).", "r²SCAN+rVV10 single point, with a search for lower electronic states, 11 runs (126 to 128 atoms): 163 to 616 s each on 16 vCPUs (AMD EPYC, AMD EPYC 9755, Intel Xeon, Intel Xeon 6975P-C).", "r²SCAN+rVV10 relaxation of a molecule in the DFT code, with the learned potential PET-MAD choosing the steps (2 atoms): 21 s on 8 vCPUs (AMD EPYC).", "r²SCAN+rVV10 single point of a molecule in the DFT code, with a search for lower electronic states (2 atoms): 22 s on 8 vCPUs (AMD EPYC).", "r²SCAN+rVV10 search for saddles and their ends in the DFT code, with the learned potential PET-MAD choosing the steps (128 atoms): 3,153 s on 16 vCPUs (Intel Xeon).", "rev-vdW-DF2 single point of a molecule in the DFT code, with a search for lower electronic states (2 atoms): 17 s on 8 vCPUs (AMD EPYC).", "RPBE single point of a molecule in the DFT code, with a search for lower electronic states (2 atoms): 7 s on 8 vCPUs (AMD EPYC).", "HSE06-D3(BJ) single point of a molecule in the DFT code, with a search for lower electronic states (2 atoms): 16 s on 8 vCPUs (AMD EPYC).", "ωB97M-V single point of a molecule in the DFT code, with a search for lower electronic states (2 atoms): 29 s on 8 vCPUs (AMD EPYC).", "rev-vdW-DF2 single point, with a search for lower electronic states (126 atoms): 87 s on 16 vCPUs (AMD EPYC).", "RPBE single point, with a search for lower electronic states (126 atoms): 186 s on 16 vCPUs (Intel Xeon).", "HSE06-D3(BJ) single point, with a search for lower electronic states (126 atoms): 1,221 s on 16 vCPUs (AMD EPYC).", "ωB97M-V single point, with a search for lower electronic states (126 atoms): 9,147 s on 16 vCPUs (Intel Xeon).", "rev-vdW-DF2 single points on 3 structures in the DFT code, with a search for lower electronic states, 2 runs (128 atoms): 459 to 933 s each on 16 vCPUs (Intel Xeon, Intel Xeon 6975P-C).", "RPBE single points on 3 structures in the DFT code, with a search for lower electronic states, 2 runs (128 atoms): 284 to 511 s each on 16 vCPUs (AMD EPYC 9R45, Intel Xeon 6975P-C).", "HSE06-D3(BJ) single points on 3 structures in the DFT code, with a search for lower electronic states (128 atoms): 4,795 s on 16 vCPUs (AMD EPYC).", "ωB97M-V single points on 3 structures in the DFT code, with a search for lower electronic states (128 atoms): 15,160 s on 16 vCPUs (Intel Xeon).", "r²SCAN+rVV10 force constants by finite differences in the DFT code, 8 runs (126 to 128 atoms): 1,009 to 2,891 s each on 16 vCPUs (AMD EPYC, AMD EPYC 9755, Intel Xeon, Intel Xeon 6975P-C, Intel Xeon Platinum 8259CL).", "r²SCAN+rVV10 force constants by finite differences in the DFT code (2 atoms): 33 s on 8 vCPUs (AMD EPYC).", "r²SCAN+rVV10 search for a saddle and its ends in the DFT code, with the learned potential PET-MAD choosing the steps (128 atoms): 1,352 s on 16 vCPUs (Intel Xeon 6975P-C).", "HSE06-D3(BJ) single points on 3 structures in the DFT code, with a search for lower electronic states (128 atoms): 100 s on one H100.", "ωB97M-V single points on 3 structures in the DFT code, with a search for lower electronic states (128 atoms): 246 s on one H100."]}